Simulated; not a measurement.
{"formula": "MgGaSn", "space_group": "P-1", "property": "relaxed structure and formation energy", "method": {"name": "r²SCAN", "program": "dft", "known_error": "On alloys and other crystals with few anions or none in our tests, it missed measured formation enthalpies by 0.05 eV per atom and volumes by 1.5% on average. Its competing phases and elements may have used any of our builds. Put on one zero, their energies agreed within 0.13 meV per atom in nine of ten, but about one magnetic run in fifty ended in another state."}, "notes": ["The values with spin–orbit coupling rest on a further run, with no atom moved. All the others leave it out.", "The hull is built from a list of measured and predicted phases of these elements, in the same method. Most of those were relaxed by a learned potential and then loosely by DFT, which in a few left the potential's cell as it was.", "The states at the Fermi level are averaged over about 0.1 eV.", "The formation energy is relative to hcp Mg, α-Ga and grey Sn.", "r²SCAN puts grey tin, the reference for Sn, about 0.1 eV per atom too far below white tin, the metal (against the real difference in Mehl et al., arXiv:2010.07168). So a metal's formation energy can be about 0.1 eV too high for each Sn atom, as our fit to measured intermetallics also finds, with a wide scatter. That changes its energy above the hull only where elemental Sn is a competing phase."], "caution": "Some of these results are doubtful; see the notes after them.", "values": {"formation_energy_eV_per_atom": -0.022, "energy_above_hull_meV_per_atom": 120, "cohesive_energy_eV_per_atom": 2.63, "band_gap_eV": 0.0, "states_at_fermi_level_per_eV_per_atom": 0.31, "unenhanced_sommerfeld_coefficient_mJ_per_K2_per_mol_of_atoms": 0.73, "density_g_per_cm3": 5.2, "volume_Å3_per_atom": 22.66, "magnetic_order": "none", "formation_energy_with_spin_orbit_eV_per_atom": -0.021, "band_gap_with_spin_orbit_eV": 0.0, "states_at_fermi_level_with_spin_orbit_per_eV_per_atom": 0.31, "dimensions_of_bonding": 3, "is_polar": false, "nearest_neighbours_Å": {"Ga–Ga": 2.69, "Ga–Sn": 2.82, "Mg–Ga": 2.82}, "neighbours": {"Mg": "4 Ga at 2.82 to 2.92 Å, 4 Sn at 3.06 to 3.24 Å and 1 Mg at 3.19 Å", "Ga": "1 Ga at 2.69 Å, 3 Sn (1 at 2.82, 1 at 2.85 and 1 at 3.05 Å) and 4 Mg at 2.82 to 2.92 Å", "Sn": "3 Ga (1 at 2.82, 1 at 2.85 and 1 at 3.05 Å), 4 Mg at 3.06 to 3.24 Å and 1 Sn at 3.09 Å"}, "lowest_mixture_of_other_formulas": [{"formula": "Mg2Ga5", "space_group": "I4/mmm", "share_of_atoms": 0.467, "formation_energy_eV_per_atom": -0.137, "structure_is_from": "the Materials Project"}, {"formula": "Mg2Sn", "space_group": "Fm-3m", "share_of_atoms": 0.3, "formation_energy_eV_per_atom": -0.26, "structure_is_from": "the Materials Project"}, {"formula": "Sn", "share_of_atoms": 0.233}], "energy_above_that_mixture_meV_per_atom": 120}, "structure": {"cell": {"a": 4.461, "b": 5.478, "c": 5.953, "alpha": 73.27, "beta": 80.01, "gamma": 79.82}, "sites": [["Mg", "2i", 0.1495, 0.1532, 0.1339], ["Ga", "2i", 0.3235, 0.6145, 0.158], ["Sn", "2i", 0.3036, 0.2211, 0.5927]], "relaxed_in": "r²SCAN", "before_relaxation": {"source": "a calculated one from the Alexandria database", "space_group": "P-1", "cell": {"a": 4.378, "b": 5.573, "c": 6.242, "alpha": 72.18, "beta": 86.25, "gamma": 69.54}, "sites": [["Mg", "2i", 0.1473, 0.1793, 0.1031], ["Ga", "2i", 0.4615, 0.5378, 0.2143], ["Sn", "2i", 0.1987, 0.1835, 0.599]]}}, "notes_on_the_results": {"notes": ["DFT reaches this structure both by itself and after a learned potential has taken the relaxation's first steps. No distortion of lower symmetry was looked for, except any that an order of spins or orbitals brings, so the crystal may be unstable against one.", "The crystal's relaxation moved far from the starting structure.", "Another structure of this formula, one built by analogy with a form of CaGaSn, in space group P6_3/mmc, lies 13 meV per atom below the crystal. That structure has a formation energy of −0.035 eV per atom and 23.0 Å³ per atom, and is listed with 12 atoms in its primitive cell. On its own mesh of k-points, that structure's gap is zero in r²SCAN.", "No moments survive from a start with parallel spins."]}, "run_times": {"relaxation_and_ground_state": ["The learned potential PET-MAD, first guess at the structure, which DFT may not use (6 atoms): 20 s on 4 vCPUs (Intel Xeon).", "r²SCAN single point, 3 runs (6 atoms): from 12 s (240 k-points, light settings) to 15 s (64 k-points, spin-polarised) on 4 vCPUs (Intel Xeon), summing to 40 s.", "r²SCAN single point, 2 runs (6 atoms): 5 s (648 k-points) and 6 s (240 k-points, spin-polarised, light settings) on 16 vCPUs.", "r²SCAN relaxation, 5 runs (6 atoms): from 9 s (100 k-points, 5 steps) to 40 s (294 k-points, 9 steps) on 16 vCPUs (Intel Xeon), summing to 1.9 min.", "r²SCAN single point with band energies (6 atoms, 360 k-points, bands at 826 k-points): 23 s on 16 vCPUs (Intel Xeon).", "r²SCAN single point with density of states (6 atoms, 175 k-points, 1,400-point k-mesh for the density of states): 8 s on 16 vCPUs (AMD EPYC).", "r²SCAN+SOC single point with density of states (6 atoms, 175 k-points, 1,400-point k-mesh for the density of states): 18 s on 16 vCPUs (AMD EPYC).", "Together these used 51 vCPU-minutes."]}}